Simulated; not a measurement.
{"formula": "V6Rh5Ir", "space_group": "C2/m", "property": "Bader charges", "method": {"name": "r²SCAN, with Bader's analysis of the density", "program": "our DFT code", "known_error": "In our tests on over 100 crystals, our DFT code's and VASP's mean charges of an element differed by 0.01 e in the median, and by about 0.3 e at most, in perchlorates, where our DFT code's match a calculation with all the electrons."}, "notes": ["Sites are numbered by element in the order of the structure's list, and are given only where an element's atoms differ by 0.05 e or more.", "A Bader charge is not an oxidation state: in a salt it's usually smaller, and in an alloy it also counts how the atoms share the space.", "Our own script averages the atoms' charges, and gives any maximum of the density on a bond between two like atoms of a non-metal or metalloid to those atoms.", "Electrons between the atoms, as in an electride, count as an atom's unless the density has a maximum there.", "The values leave out spin–orbit coupling.", "The remaining notes are on the crystal's structure and ground state.", "r²SCAN can give a metal moments that are too large, or that the real one lacks, and can choose the wrong order."], "caution": "The crystal's structure or ground state is in some doubt; see the notes after the results.", "structure": {"cell": {"a": 13.508, "b": 3.979, "c": 7.103, "beta": 121.43}, "sites": [["V", "4i", 0.1505, 0, 0.9013], ["V", "4i", 0.1792, 0, 0.4304], ["V", "4i", 0.4726, 0, 0.7218], ["Rh", "2a", 0, 0, 0], ["Rh", "4i", 0.3329, 0, 0.3015], ["Rh", "4i", 0.3338, 0, 0.8654], ["Ir", "2c", 0, 0, 0.5]], "relaxed_in": "r²SCAN", "starting_structure": "a calculated one from the Alexandria database"}, "values": {"mean_charges_e": {"V": 1.08, "Rh": -1.01, "Ir": -1.42}, "charges_of_unlike_sites_e": {"V1": 1.21, "V2": 0.94, "V3": 1.09, "Rh1": -1.03, "Rh2": -0.96, "Rh3": -1.04}, "mean_basin_volumes_Å3": {"V": 9.7, "Rh": 17.1, "Ir": 19.3}}, "ground_state": {"method": "r²SCAN", "program": "our DFT code", "energy_above_hull_meV_per_atom": 26, "magnetic_order": "ferrimagnetic", "kind_of_order_is_decided_in_this_method": false}, "notes_on_the_results": {"notes": ["The remaining notes are on the crystal's structure and ground state.", "The crystal's relaxation began in space group Immm with 12 atoms in the primitive cell, and didn't keep that symmetry.", "The magnetic order is undecided, since the lowest states are too close to rank with confidence.", "Against the structure on which the magnetic orders were first compared, the lowest one's relaxation strains the crystal by up to 2.7% and shifts atoms by up to 0.32 Å."]}, "run_times": {"this_property": ["Our DFT code, r²SCAN single point with Bader charges (12 atoms, 640 k-points, spin-polarised): 98 s on 16 vCPUs (AMD EPYC)."]}}